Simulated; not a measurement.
{"property": "binding of a point defect to a dislocation", "host": "GaAs", "host_structure": "zinc-blende", "dislocation": "Frank partial of vacancy type", "burgers_vector": "1/3⟨111⟩, 3.27 Å long", "line": "⟨110⟩", "fault_plane": "{111}", "core": "As core", "form": "a bonding that the learned potential proposed, split or spread over 10 Å", "defect": "interstitial O", "series": ["Interstitials at the Frank partial of vacancy type (As core) in GaAs, by defect", "Interstitial O at the dislocations of GaAs, by dislocation"], "definition": "The defect's energy in the perfect crystal less that at its best place found at the core, each over the same cell without it, so that a positive value means attraction. The defect is defined by the atoms added and removed, and may take any shape. The main value has the Fermi level 58% of the way up each method's own gap, which is about as near to the middle as the clean cores stay neutral in both r²SCAN and HSE06, and on each side the charge that HSE06 makes stable there, among those found. The cores' own bands keep their filling.", "cell": "A periodic cell of 616 atoms, 16.0 Å long along the line, has two straight dislocations of opposite sign, joined by a ribbon of intrinsic stacking fault. Each lies 18 Å from the nearest other, and the cell was strained to cancel its mean stress, except along the line. The two cores are chemically unlike, and can carry opposite charges, which shifts each one's electrostatic potential. One dislocation takes the defect.", "method": "Plane-wave PAW DFT in our DFT code, at 0 K, with no vibrations or spin–orbit coupling. Every run has a cutoff of 330 eV (the middle of its fade, and below the program's default for many elements), with our DFT code's larger frozen core for As, and Gaussian smearing of 0.01 eV. r²SCAN relaxed the structures, at its own lattice. The values in HSE06 and a dielectric-dependent r²SCAN hybrid (8.6% exact exchange, which is 1/ε∞ in r²SCAN) are single points on those. Each supercell's energy follows our DFT code's search for lower electronic states, magnetic ones included. The reference is a perfect supercell of 576 atoms with the same length along the line. Forces are under 0.02 eV/Å, at the k-point (¼, ¼, ¼). Charged cells have Kumagai and Oba's correction, with r²SCAN's static permittivity (a mean of 13.7), and the two cells are aligned by the potential at the atoms farthest from the cores. A charge counts only where our own test finds its carriers bound to the defect, and not spread through the cell or along a core. A carrier that only a hybrid's own relaxation would trap is missed.", "search": "At the core the learned potential PET-MAD made 96 relaxations, from unlike hollows and other places and from random leaps. At each charge of the main search another learned potential relaxed 76 starts. In 368 more in all, the interstitial had changed places with a near atom. DFT relaxed 41 structures: the lowest of those, and at other charges its own lowest and some with a bond opened, and some in or beside the form in which the clean core traps a pair of carriers. The perfect crystal was searched likewise, with 6 in DFT.", "known_errors": "This kind of calculation missed its small check against measurements. In Si, r²SCAN binds neutral O 44% and neutral B 90% more strongly than measured, and neutral Au 53% more weakly, though measurements average over sites. A weaker check of sites, mostly against images of nitride alloys, passed with 9 of 10: in eight cases in GaN, AlN and diamond (four from one experiment) r²SCAN puts the solute on the observed side of the core, as its size alone would, and in GaN it picks the dislocation that gathers more Al, but not the one that gathers more Mg. Binding energies in other hosts, and the charge levels, are unchecked. In 15 repeats, a cell with 1.8 times the atoms changed r²SCAN's binding by 0.025 eV (3%) on average, and by up to 0.08 eV (20%) for a charged dopant in GaAs. In 5, a longer line changed it by 0.016 eV (1%) on average. In 29 random cases, two searches from different seeds, one twice as wide and neither with exchanges of atoms, gave main values within 0.05 eV in 25. For a vacancy and an interstitial in SiC they differed by 0.6 and 0.7 eV (19 and 66%). In 6 cases the energy at some charge differed by over 0.1 eV, so the other charges and the levels are less sure. On 67 bindings in 14 semiconductors, r²SCAN in VASP differed by 0.024 eV (2%) on average, and at most by 0.18 eV (43%), for Cu in InP. That leaves out five in which VASP ended in another spin state, and those in which it gave no value. In 58 tests of r²SCAN, PBEsol and RPBE on small cells, these settings gave forces within 0.5% of those at 600 eV with the default cores.", "doubts": ["Some of these results are doubtful; see the notes after them."], "charge": {"at_the_core": 0, "in_the_perfect_crystal": 0}, "binding_energy_eV": {"r²SCAN": 1.31, "HSE06": 1.34, "dielectric-dependent r²SCAN hybrid": 1.35}, "agreement": "All find attraction. They span 0.04 eV, or 3% of their mean size.", "by_charge": {"+2": {"r²SCAN at the core": "1 As + 1 Ga at 1.77–1.84 Å, 0.0 μB, but not stable while the clean core is neutral, so the core itself may hold these carriers", "r²SCAN in the perfect crystal": "leaves holes in a band"}, "+1": {"r²SCAN at the core": "1 As + 1 Ga at 1.77–1.84 Å, 1.0 μB, but not stable while the clean core is neutral, so the core itself may hold these carriers", "r²SCAN in the perfect crystal": "not calculated"}, "0": {"r²SCAN at the core": "1 As + 1 Ga at 1.77–1.84 Å, 0.0 μB", "r²SCAN in the perfect crystal": "1 As + 1 Ga at 1.75–1.81 Å, 0.0 μB", "binding_eV": {"r²SCAN": 1.31, "HSE06": 1.34}}, "−1": {"r²SCAN at the core": "1 As + 1 Ga at 1.77–1.84 Å, 1.0 μB, but not stable while the clean core is neutral, so the core itself may hold these carriers", "r²SCAN in the perfect crystal": "not calculated"}, "−2": {"r²SCAN at the core": "1 As + 1 Ga at 1.77–1.85 Å, 0.0 μB, but not stable while the clean core is neutral, so the core itself may hold these carriers", "r²SCAN in the perfect crystal": "4 Ga at 2.05–2.06 Å, 0.0 μB"}, "−3": {"r²SCAN at the core": "1 As + 1 Ga at 1.77–1.84 Å, 1.0 μB, but not stable while the clean core is neutral, so the core itself may hold these carriers", "r²SCAN in the perfect crystal": "not calculated"}}, "charge_levels": {"about": "Transitions between the charges that count, in eV above the perfect crystal's valence edge, so with no shallow, hydrogen-like ones. HSE06 has only the charges that r²SCAN makes stable, or nearly so, in or near its gap, at the core or in the crystal. The core's are given only within the window in which the clean core stays neutral, as judged by the clean array's bands and by opening or forming a bond to trap two carriers, with like trials of one. Here it's narrowed by a deeper trap, which separate runs found by relaxing a guest's charged form without the guest.", "r²SCAN": {"crystal's_gap": 0.96, "in_the_perfect_crystal": "none found", "window": [0.5, 0.77], "at_the_core": "none found", "binding_eV_with_the_Fermi_level_at_the_window's_ends": [1.31, 1.31]}, "HSE06": {"crystal's_gap": 1.36, "in_the_perfect_crystal": {"0/−2": 1.26}, "window": [0.74, 1.06], "at_the_core": "none found", "binding_eV_with_the_Fermi_level_at_the_window's_ends": [1.34, 1.34]}}, "by_place": {"about": "r²SCAN's binding at each unlike place that it relaxed, with the charge 0 there and in the perfect crystal.", "columns": ["x from the core's middle (Å)", "y", "the clean site's volume (% over the crystal's)", "nearest atoms", "binding (eV)"], "rows": [[-2.3, -1.2, 10.0, "1 As + 1 Ga at 1.77–1.84 Å", 1.31], [-2.3, -1.2, 10.0, "1 As + 1 Ga at 1.77–1.84 Å", 1.29], [-0.7, -4.6, 6.5, "3 Ga at 1.91–1.95 Å", 1.08], [-1.0, 1.6, 4.3, "1 As + 1 Ga at 1.76–1.85 Å", 1.0], [-1.7, -3.0, 8.5, "1 As + 1 Ga at 1.74–1.85 Å", 0.98], [-1.8, 0.6, 7.8, "1 As + 1 Ga at 1.75–1.84 Å", 0.74], [-0.9, 1.8, 7.5, "1 As + 2 Ga at 1.82–2.05 Å", 0.59], [-2.3, -1.2, 10.0, "1 As + 1 Ga at 1.77–1.85 Å", 0.28]]}, "structures_in_r²SCAN": {"about": "Of the main states. Atoms are given in Å from the guest, with z along the line, and at the core y normal to {111}. The crystal's nearest neighbours are 2.45 Å apart. An interstitial's clean site is the six nearest atoms of the clean cell. A Löwdin charge depends on its basis, and suits only a comparison of the two places.", "clean_core": {"period_ang": 8.02, "in_8.02_ang_of_line": {"rings_of_3_4_5_or_7_atoms": {"5": 7, "7": 7}, "atoms_without_their_four_usual_neighbours": {"As bonded to 1 As and 2 Ga": 1, "As bonded to 1 As and 3 Ga": 5, "As bonded to 3 Ga": 1}}, "shortest_and_longest_bonds_ang": {"Ga–As": [2.4, 2.64], "As–As": [2.52, 2.53]}, "least_and_greatest_bond_angle_deg": [88, 135]}, "at_the_core": {"ang_from_the_core's_middle": 2.6, "side": "away from the extra half-plane (stretched)", "clean_site's_Voronoi_volume_percent_over_the_crystal's": 10.0, "electron's_potential_energy_at_the_clean_site_over_the_far_atoms'_eV": -0.2, "nearest_atoms": "1 As + 1 Ga at 1.77–1.84 Å", "host_atoms_that_moved_over_0.3_bonds": 5, "Lowdin_charge_e": -0.71, "moment_added_to_the_cell_muB": 0.0, "atoms": ["O 0.00 0.00 0.00", "As -0.54 1.68 0.06", "Ga -0.77 -1.67 0.00", "As 1.30 -2.92 -0.62", "Ga 1.61 3.03 0.02", "Ga -1.77 2.15 -2.03", "Ga -1.77 2.07 2.15", "As 3.44 0.15 0.87", "As -1.97 -2.33 2.09", "As -2.21 -2.28 -1.90", "As 2.90 1.96 -1.77", "As -0.55 1.05 -3.91", "Ga -0.85 -1.48 -3.79", "Ga 3.57 -2.20 0.14", "As -0.56 0.94 4.06"]}, "in_the_perfect_crystal": {"nearest_atoms": "1 As + 1 Ga at 1.75–1.81 Å", "host_atoms_that_moved_over_0.3_bonds": 0, "Lowdin_charge_e": -0.73, "moment_added_to_the_cell_muB": 0.0, "relaxation_volume_from_the_cell's_pressure_ang3": 13.2, "atoms": ["O 0.00 0.00 0.00", "As 1.16 -0.89 -0.96", "Ga -0.40 0.22 1.75", "Ga -0.15 0.04 -2.79", "As -0.24 2.64 1.59", "As -2.62 -0.75 1.58", "Ga 3.38 0.07 -0.59", "Ga 0.99 -3.29 -0.58", "As -0.18 2.48 -2.53", "Ga -1.33 3.30 -0.50", "As -2.46 -0.75 -2.53", "Ga -3.62 0.07 -0.51", "As 0.98 -0.76 3.47", "As 3.26 2.51 -0.53", "Ga 2.11 3.34 1.49", "As -1.35 -4.01 -0.53", "Ga -2.51 -3.20 1.49"]}}, "notes_on_the_results": {"doubts": ["With the guest taken out again, the dislocation relaxed up to 0.13 eV below the clean cell in r²SCAN. In every method such a fall is taken off the binding of each state whose core has changed in that way, which for the main one is 0.13 eV in r²SCAN, 0.16 eV in HSE06 and 0.14 eV in the dielectric-dependent r²SCAN hybrid. A state that is only about halfway there is unsure by the whole fall, and a level includes any difference between its two charges' falls.", "Atoms over two bonds from the defect moved by up to 1.3 Å, so the core has shifted or been rebuilt, and the value holds for one defect in each 16 Å of line."]}, "run_times": ["r²SCAN relaxation of the host alone in the dipole's cell, with a search for lower electronic states, in our DFT code (616 atoms): 56 s on one H200.", "a search of a defect's sites and shapes, with the learned potential PET-MAD, 2 runs (576 to 616 atoms): 313 to 412 s each on 16 vCPUs (AMD EPYC, Intel Xeon).", "r²SCAN relaxation of the defect in the dipole's cell, with a search for lower electronic states, in our DFT code, 41 runs (617 atoms): 57 to 215 s each on one H100.", "relaxations with a learned potential, and not DFT, 17 runs (577 to 617 atoms): 6 to 23 s each on one shared H100.", "r²SCAN relaxation of the host after the guest has left, in the dipole's cell, with a search for lower electronic states, in our DFT code, 9 runs (616 atoms): 56 to 80 s each on one H100.", "HSE06 single point of the defect in the dipole's cell, with a search for lower electronic states, in our DFT code, 6 runs (617 atoms): 136 to 147 s each on one H100.", "HSE06 single point of the host alone in the dipole's cell, with a search for lower electronic states, in our DFT code (616 atoms): 108 s on one H200.", "HSE06 single point of the host after the guest has left, in the dipole's cell, with a search for lower electronic states, in our DFT code (616 atoms): 118 s on one H100.", "r²SCAN relaxation of carriers that the clean core traps, in the dipole's cell, with a search for lower electronic states, in our DFT code, 2 runs (616 atoms): 76 to 83 s each on one H200.", "HSE06 single point of carriers that the clean core traps, in the dipole's cell, with a search for lower electronic states, in our DFT code (616 atoms): 102 s on one H200.", "r²SCAN relaxation of carriers that the clean core traps, in the dipole's cell, with a search for lower electronic states, in our DFT code, 6 runs (616 atoms): 65 to 167 s each on one H100.", "HSE06 single point of carriers that the clean core traps, in the dipole's cell, with a search for lower electronic states, in our DFT code, 2 runs (616 atoms): 119 to 142 s each on one H100.", "dielectric-dependent r²SCAN hybrid single point of the defect in the dipole's cell, with a search for lower electronic states, in our DFT code (617 atoms): 156 s on one H100.", "dielectric-dependent r²SCAN hybrid single point of the host alone in the dipole's cell, with a search for lower electronic states, in our DFT code (616 atoms): 134 s on one H200.", "dielectric-dependent r²SCAN hybrid single point of the host after the guest has left, in the dipole's cell, with a search for lower electronic states, in our DFT code (616 atoms): 151 s on one H100.", "r²SCAN relaxation of the host alone in the perfect supercell, with a search for lower electronic states, in our DFT code (576 atoms): 41 s on one H100.", "r²SCAN relaxation of the defect in the perfect supercell, with a search for lower electronic states, in our DFT code, 6 runs (577 atoms): 47 to 52 s each on one H100.", "HSE06 single point of the defect in the perfect supercell, with a search for lower electronic states, in our DFT code, 2 runs (577 atoms): 106 to 123 s each on one H100.", "HSE06 single point of the host alone in the perfect supercell, with a search for lower electronic states, in our DFT code (576 atoms): 87 s on one H200.", "dielectric-dependent r²SCAN hybrid single point of the defect in the perfect supercell, with a search for lower electronic states, in our DFT code (577 atoms): 141 s on one H100.", "dielectric-dependent r²SCAN hybrid single point of the host alone in the perfect supercell, with a search for lower electronic states, in our DFT code (576 atoms): 114 s on one H200."]}